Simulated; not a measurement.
{"material": "amorphous Si₂₆Ag₂₃Se₅₁", "family": "infrared chalcogenide glasses", "design": {"base": "Se", "second": "Si", "second_percent": 26, "third": "Ag", "third_percent": 23, "fourth": null, "fourth_percent": 0}, "nominal_atomic_percent": {"Ag": 23.0, "Se": 51.0, "Si": 26.0}, "method": "One cell of this glass, which learned potentials quenched from the melt and DFT then relaxed. One cell's values scatter about the glass's. The melts were cooled under a load, which was chosen to bring six trial glasses near their measured densities. So fast a quench leaves more disorder than a real glass has, and the composition may really crystallise or unmix. VASP then calculated the cells in r²SCAN+rVV10 at one k-point, without spin. A cell counts as relaxed if no force is over 0.15 eV/Å. A learned potential proposes how the ions follow a strain or a field, and directions in which it slides are pinned. That can leave one cell's modulus a fifth too high. The moduli are Voigt's averages, an upper bound. Neighbours are counted within 0.4 Å of the sum of their covalent radii but not across four-membered rings, and their means are over the atoms. The mean bond length averages each kind of bond's median. The formation energy is from the elements' crystals and molecules, whose runs had their own cutoff and k-meshes, with no correction. The electrons' responses are plain r²SCAN's. The spectrum is of independent electrons on a finer mesh, with the empty bands raised by HSE06's shift. Tauc's line is fitted where α is 100,000 to 400,000 per cm. The index is at 1550 nm, from that spectrum alone. The index leaves out the defects' absorption, below the Tauc gap or under 0.25 eV in r²SCAN. A nearly gapless cell's index can be a fifth from the others'.", "check_against_measurements": {"summary": "Against measurements on chalcogenide films and glasses, this method's mean error, and its root-mean-square error in a change, were: density 3% low and 4% (32 cases, and 1 with no value); Young's modulus 14% low and 20% (32 cases); index 7% high and 11% (18 cases); dielectric constant κ 4% high and 24% (8 cases, and 2 with no value); Tauc gap 22% low and 29% (27 cases). Over amorphous materials of all sorts, they were 1% high and 2% for 50 bond lengths, and 1% high and 13% for 53 coordination numbers. Between like materials the Tauc gap did no better than predicting no change. There were too few cases to judge dielectric constant κ. No formation energy or thermal conductivity was compared.", "properties": {"density": {"bar": "met", "least_change_taken_as_resolved": "10%"}, "Young's modulus": {"bar": "missed, with an error in a change of 20%, against a bar of 13% and 44% for predicting no change", "least_change_taken_as_resolved": "22%"}, "refractive index": {"bar": "missed, with an error in a change of 11%, against a bar of 3.5% and 22% for predicting no change", "least_change_taken_as_resolved": "13%"}, "mean bond length": {"bar": "missed, with an error in a change of 2.7% among films, against a bar of 2% and 22% for predicting no change", "least_change_taken_as_resolved": "4%"}, "mean coordination number": {"bar": "missed, with an error in a change of 13% (15% among films), against a bar of 10% and 69% for predicting no change", "least_change_taken_as_resolved": "17%"}}, "failed": {"Tauc gap, between like materials": "an error in a change of 29%, against a bar of 9% and 24% for predicting no change"}}, "atoms_in_the_cell": {"Ag": 24, "Se": 53, "Si": 27}, "density_g_per_cm3": 4.967, "youngs_modulus_gpa": 33.404, "mean_coordination": 3.769, "mean_bond_length_angstrom": 2.547, "formation_energy_ev_per_atom": -0.235, "bulk_modulus_gpa": 33.335, "shear_modulus_gpa": 12.53, "failures": [], "structure_from_the_learned_potential": {"cubic_cell_side_angstrom": 13.407, "positions_angstrom": {"Ag": [[1.46, 10.892, 12.284], [6.416, 4.746, 7.505], [9.274, 1.587, 12.138], [6.048, 6.621, 1.474], [5.243, 4.033, 10.413], [6.047, 11.801, 0.306], [11.673, 2.996, 2.634], [3.061, 3.955, 6.793], [6.68, 1.311, 13.183], [0.288, 0.661, 0.512], [2.925, 9.554, 1.696], [0.539, 2.947, 6.309], [0.407, 0.061, 5.776], [10.442, 5.451, 6.488], [8.904, 6.58, 0.803], [9.46, 8.026, 9.57], [2.472, 1.298, 7.838], [3.686, 3.363, 4.062], [10.571, 1.475, 8.739], [3.113, 13.184, 13.29], [6.234, 2.503, 3.151], [8.787, 11.201, 5.903], [10.396, 8.977, 7.098], [7.091, 5.448, 12.312]], "Se": [[3.304, 6.225, 2.189], [11.465, 7.605, 5.295], [2.529, 9.1, 9.302], [8.556, 2.307, 7.211], [5.563, 9.191, 1.176], [6.269, 0.374, 5.428], [8.355, 10.165, 10.802], [9.401, 9.219, 0.36], [12.681, 7.707, 0.867], [4.387, 7.631, 5.504], [8.838, 1.742, 3.264], [2.266, 8.475, 12.723], [10.755, 12.923, 5.595], [3.529, 5.283, 12.301], [5.56, 7.454, 11.249], [8.537, 12.885, 0.216], [2.333, 2.834, 1.551], [1.481, 8.835, 3.847], [8.624, 5.852, 8.291], [11.897, 10.525, 3.0], [0.454, 6.235, 9.951], [2.722, 0.946, 4.814], [6.012, 9.131, 8.189], [3.661, 12.172, 7.789], [11.695, 4.135, 0.158], [1.113, 2.891, 11.301], [6.772, 12.953, 9.18], [2.08, 12.705, 10.534], [11.383, 3.243, 5.504], [0.182, 11.048, 7.281], [4.89, 2.469, 8.172], [7.664, 7.851, 5.166], [4.339, 1.624, 11.949], [8.109, 11.043, 3.29], [9.574, 6.341, 11.703], [7.786, 3.1, 10.695], [4.884, 10.9, 11.418], [6.066, 3.927, 0.831], [4.509, 10.948, 4.281], [1.915, 11.997, 1.825], [13.242, 1.034, 8.298], [13.362, 5.159, 3.586], [12.897, 0.732, 3.057], [11.764, 0.854, 12.047], [0.742, 7.098, 6.782], [11.373, 3.849, 9.692], [10.256, 12.332, 9.469], [12.219, 11.337, 12.931], [11.934, 8.979, 10.553], [5.265, 0.198, 2.168], [9.285, 5.551, 3.118], [5.989, 4.442, 4.908], [3.934, 5.702, 8.537]], "Si": [[9.624, 7.659, 4.038], [0.046, 5.637, 0.118], [5.342, 11.891, 6.248], [9.189, 10.464, 8.53], [1.446, 5.258, 5.464], [9.826, 9.582, 2.634], [9.113, 12.985, 2.391], [7.03, 11.129, 7.715], [2.117, 6.964, 8.59], [6.589, 1.102, 7.544], [3.408, 12.958, 3.222], [4.027, 3.316, 13.397], [6.983, 6.153, 3.673], [0.287, 12.4, 9.291], [12.283, 2.954, 11.643], [11.573, 9.126, 12.836], [3.056, 9.454, 5.363], [12.038, 11.334, 10.572], [4.439, 8.963, 12.637], [2.339, 10.327, 7.406], [9.277, 4.714, 10.17], [11.24, 12.693, 3.27], [2.652, 6.834, 4.271], [9.832, 1.632, 5.403], [1.334, 5.116, 11.66], [1.43, 4.968, 1.877], [6.3, 9.402, 10.397]]}}, "structure_relaxed_by_dft": {"cubic_cell_side_angstrom": 13.605, "positions_angstrom": {"Ag": [[1.463, 11.245, 12.739], [6.476, 4.515, 7.43], [9.195, 1.72, 12.395], [6.366, 7.191, 1.484], [5.321, 4.104, 10.564], [6.024, 12.15, 0.201], [12.812, 2.734, 3.556], [3.239, 3.873, 6.81], [6.666, 1.404, 13.501], [0.499, 0.436, 12.977], [2.905, 9.546, 1.942], [0.76, 2.835, 6.107], [0.42, 13.57, 6.039], [10.719, 5.602, 6.438], [9.362, 6.398, 0.586], [8.739, 8.017, 9.043], [2.518, 1.209, 7.906], [3.721, 3.26, 4.059], [10.85, 1.576, 9.089], [3.172, 13.466, 0.231], [6.285, 2.408, 3.27], [9.086, 11.497, 5.843], [10.489, 9.253, 7.351], [7.039, 5.568, 12.67]], "Se": [[3.445, 6.353, 2.306], [11.547, 7.886, 5.439], [2.696, 9.115, 9.323], [8.859, 2.087, 7.328], [5.532, 9.61, 1.159], [6.244, 0.287, 5.545], [8.343, 10.412, 11.334], [9.634, 9.238, 0.449], [12.978, 7.864, 0.903], [4.427, 7.774, 5.768], [8.935, 1.684, 3.407], [2.265, 8.807, 13.043], [11.27, 13.164, 5.329], [3.637, 5.337, 12.507], [5.539, 7.726, 11.493], [8.549, 13.183, 0.23], [2.355, 2.972, 1.62], [1.491, 8.857, 4.101], [8.701, 5.611, 8.143], [12.114, 10.717, 2.939], [0.661, 6.719, 10.49], [2.586, 0.872, 4.865], [6.347, 9.222, 8.371], [3.693, 12.33, 8.035], [11.924, 4.318, 0.115], [1.011, 3.034, 11.345], [6.948, 13.094, 9.174], [1.989, 12.969, 10.861], [11.645, 3.198, 5.861], [0.202, 11.155, 7.52], [5.02, 2.421, 8.292], [7.713, 7.882, 5.134], [4.26, 1.626, 12.256], [8.299, 11.216, 3.282], [9.234, 6.619, 11.593], [7.838, 3.161, 10.785], [4.831, 11.162, 11.493], [6.126, 3.931, 0.882], [4.538, 11.123, 4.46], [1.888, 12.047, 2.001], [13.457, 0.971, 8.486], [0.046, 5.267, 3.701], [12.831, 0.811, 1.97], [11.651, 1.148, 11.885], [0.594, 6.795, 7.015], [11.484, 4.216, 9.794], [10.465, 12.398, 9.59], [12.321, 11.574, 13.13], [11.88, 9.121, 10.812], [5.222, 0.168, 2.297], [9.516, 5.732, 3.085], [6.046, 4.54, 4.812], [3.877, 5.59, 8.655]], "Si": [[9.746, 7.828, 4.109], [0.095, 5.775, 0.163], [5.491, 11.939, 6.551], [9.209, 10.491, 9.128], [1.597, 5.249, 5.561], [10.023, 9.746, 2.677], [9.243, 13.179, 2.387], [7.554, 11.241, 7.716], [2.114, 6.951, 8.729], [6.754, 1.048, 7.598], [3.386, 12.997, 3.36], [4.082, 3.379, 0.056], [7.125, 6.226, 3.537], [0.25, 12.54, 9.516], [12.361, 3.242, 11.712], [11.782, 9.307, 13.098], [3.111, 9.612, 5.518], [12.158, 11.437, 10.767], [4.419, 9.293, 12.814], [2.394, 10.506, 7.57], [9.281, 4.816, 10.215], [11.49, 12.949, 2.956], [2.797, 6.921, 4.426], [10.109, 1.578, 5.439], [1.414, 5.201, 11.916], [1.521, 5.141, 1.945], [6.373, 9.665, 10.614]]}}, "run_times": ["melt and quench on the learned potential PET-MAD-S 1.6 (with VASP's single points, to correct its pressure), 6 runs (96 to 104 atoms): 6,515 to 7,176 s each on 4 vCPUs (AMD EPYC).", "r²SCAN+rVV10 relaxation in VASP, 6 runs (96 to 104 atoms): 621 to 1,880 s each on 16 vCPUs (AMD EPYC, Intel Xeon).", "r²SCAN response to a field in VASP, 4 runs (96 to 104 atoms): 2,397 to 3,688 s each on 16 vCPUs (AMD EPYC).", "r²SCAN+rVV10 force constants in VASP, 4 runs (96 to 104 atoms): 542 to 699 s each on 16 vCPUs (AMD EPYC).", "r²SCAN+rVV10 elastic constants in VASP, 6 runs (96 to 104 atoms): 767 to 1,086 s each on 16 vCPUs (AMD EPYC, Intel Xeon).", "HSE06 levels in VASP, 4 runs (96 to 104 atoms): 183 to 282 s each on 16 vCPUs (AMD EPYC, Intel Xeon).", "r²SCAN optical spectrum in VASP, 4 runs (96 to 104 atoms): 497 to 859 s each on 16 vCPUs (AMD EPYC)."]}